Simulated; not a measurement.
{"material": "La₀.₅Y₀.₅InO₃/LaSc₀.₅In₀.₅O₃ on LaSc₀.₅In₀.₅O₃(001)", "family": "junctions of perovskite oxides", "design": {"substrate": "LaSc0.5In0.5O3", "face": "001", "first": "La0.5Y0.5InO3", "second": "LaSc0.5In0.5O3"}, "junction": "La₀.₅Y₀.₅InO₃/LaSc₀.₅In₀.₅O₃ on LaSc₀.₅In₀.₅O₃(001)", "structure": "perovskite", "substrate": "LaSc₀.₅In₀.₅O₃", "face": "(001)", "method": {"program": "dft", "version": "0.2.0 for most permittivities and relaxations of superlattices", "settings": "PAW at 520 eV. Each layer is relaxed in r²SCAN as a strained bulk crystal. Its band edges are those of a dielectric-dependent hybrid, which is PBE0 with its share of exact exchange set once to the inverse of the layer's electronic permittivity in r²SCAN. r²SCAN adds the shifts from a finer k-mesh and from spin–orbit coupling. The potentials at the atoms of an r²SCAN superlattice line up the two layers, whose middles are held while the interfaces relax, and the barriers are the mean of its two interfaces'."}, "check_against_measurements": {"summary": "The barrier for holes was compared with five measured junctions (Schafranek et al., 2011; Treske et al., 2015; Baniecki et al., 2017; Kim et al., 2019; Hoffmann et al., 2026), which are too few for a verdict. Two of the five are photoemission values that their authors think 0.3 and 0.4 eV too small, and two more junctions were left out since laboratories disagree. Its mean error was 0.58 eV in a value, more than the measured values' mean size of 0.34 eV, and 0.43 eV in a change between two junctions, which beats predicting no change (0.73 eV) only through one of the five. Two barriers calculated as 1.1 eV were measured as 0.16 and 0.30 eV, and one calculated as −0.54 eV as 0.15 eV. HSE06, which hadn't been chosen beforehand, did better on the same five, with 0.37 eV in a value and 0.16 eV in a change. The barrier for electrons did worse than predicting no change, with a mean error of 1.2 eV on six junctions, whose values were derived from valence offsets and gaps, or from tunnelling fits that their authors call underestimates (Kim et al., 2017 and 2019; Cho et al., 2021). Alloys and the gaps are unchecked.", "properties": {"barrier for holes": {"bar": "missed, with too few cases, an error in a change of 0.43 eV, against a bar of 0.35 and 0.73 for predicting no change, and an error in a value of 0.58 eV, against a bar of 0.17", "least_change_taken_as_resolved": "0.75 eV"}}, "failed": {"barrier for electrons": "an error in a change of 0.83 eV, against a bar of 0.13 and 0.27 for predicting no change"}}, "warnings": "An alloy is one small ordered cell, the interfaces are undoped, and the atoms don't vibrate. Whether a layer could be grown, or would relax its strain, separate or take another structure, is untested. Each bulk layer keeps a centre of inversion, so a ferroelectric is calculated unpolarised. The superlattice's free planes can polarise. In five junctions with a titanate, barring their moves in the plane changed the r²SCAN line-up by up to 0.05 eV. Relaxed in the DFT code's r²SCAN, eleven alloys' lattice constants lay from 0.1% below to 0.8% above the interpolated ones, so an alloy's strains can be out by that much. Two B cations in equal amounts are in rock-salt order, whose gap may be far from a random alloy's. The layers share an AO plane at one interface and a BO₂ plane at the other, and the barriers are the mean of the two. Those planes leave no charge even where the cations' valences differ, so any electron gas is left out.", "definitions": "The barrier for electrons is the second layer's conduction edge less the first's, and that for holes is the first's valence edge less the second's. Of the four methods, the last is the result, and the only one that the check against measurements speaks of. The substrate only sets the lattice in the plane. Strain is positive under tension, against a lattice that in an alloy is interpolated linearly between calculated ones.", "barriers_from_the_first_layer_into_the_second_eV": {"r²SCAN": {"electrons": 1.344, "holes": 0.032}, "HSE06": {"electrons": 1.633, "holes": 0.075}, "dielectric-dependent hybrid": {"electrons": 1.606, "holes": 0.025}, "that hybrid with spin–orbit coupling": {"electrons": 1.608, "holes": 0.023}}, "calculated_alignment": "between straddling and staggered, as one barrier is under 0.1 eV", "layers": [{"material": "La₀.₅Y₀.₅InO₃", "is_an_ordered_model_of_an_alloy": true, "strains_along_the_cell_vectors_in_the_plane_percent": [0.5, 0.5], "principal_strains_in_the_plane_percent": [0.5, 0.5], "strain_along_the_growth_percent": -0.13, "mean_bonds_A": {"In–O": 2.173}, "mean_B_O_B_angles_degrees": {"in the plane": 141.8, "across the plane": 136.4}, "electronic_permittivity_r2scan": 4.37, "share_of_exact_exchange": 0.229, "orbitals_of_the_edges_r2scan": {"valence": {"O 2p": 0.943, "In 4d": 0.05}, "conduction": {"O 2s": 0.255, "O 2p": 0.15, "In 5s": 0.333, "La 5s": 0.01, "La 6s": 0.142, "Y 4s": 0.006, "Y 5s": 0.097}}, "gap_eV": {"r²SCAN": 3.375, "HSE06": 4.198, "dielectric-dependent hybrid": 4.731, "that hybrid with spin–orbit coupling": 4.731}, "structure_before_relaxing_A": {"symbols": ["O", "O", "O", "O", "O", "O", "O", "O", "O", "O", "O", "O", "In", "In", "In", "In", "La", "Y", "La", "Y"], "cell": [[5.786, 0.0, 0.0], [0.0, 5.786, 0.0], [0.0, 0.0, 8.11749]], "positions": [[1.30185, 1.59115, -0.202928], [4.19485, 1.30185, 0.202928], [1.59115, 4.48415, -0.202928], [4.48415, 4.19485, 0.202928], [0.289313, 0.0, 2.029373], [2.603687, 2.893, 2.029373], [1.30185, 1.59115, 4.261673], [4.19485, 1.30185, 3.855817], [1.59115, 4.48415, 4.261673], [4.48415, 4.19485, 3.855817], [-0.289313, 0.0, 6.088118], [3.182313, 2.893, 6.088118], [0.0, 0.0, 0.0], [2.893, 2.893, 0.0], [0.0, 0.0, 4.058745], [2.893, 2.893, 4.058745], [2.893, 0.0, 2.029373], [0.0, 2.893, 2.029373], [2.893, 0.0, 6.088118], [0.0, 2.893, 6.088118]]}, "structure_after_relaxing_A": {"symbols": ["O", "O", "O", "O", "O", "O", "O", "O", "O", "O", "O", "O", "In", "In", "In", "In", "La", "Y", "La", "Y"], "cell": [[5.786, 0.0, 0.0], [0.0, 5.786, 0.0], [0.0, 0.0, 8.131474]], "positions": [[1.099427, 1.79907, 7.564553], [4.030707, 1.147452, 0.507385], [1.755293, 4.638548, 7.624089], [4.686573, 3.98693, 0.56692], [0.651839, 0.40031, 2.032868], [2.073112, 3.153443, 2.032868], [1.099427, 1.79907, 4.632657], [4.030707, 1.147452, 3.558352], [1.755293, 4.638548, 4.573122], [4.686573, 3.98693, 3.498817], [5.134161, -0.40031, 6.098605], [3.712888, 2.632557, 6.098605], [-0.0, -0.0, -0.0], [2.893, 2.893, -0.0], [-0.0, -0.0, 4.065737], [2.893, 2.893, 4.065737], [2.951515, -0.303539, 2.032868], [-0.107632, 2.58126, 2.032868], [2.834485, 0.303539, 6.098605], [0.107632, 3.20474, 6.098605]]}}, {"material": "LaSc₀.₅In₀.₅O₃", "is_an_ordered_model_of_an_alloy": true, "strains_along_the_cell_vectors_in_the_plane_percent": [0.0, 0.0], "principal_strains_in_the_plane_percent": [0.0, 0.0], "strain_along_the_growth_percent": -0.08, "mean_bonds_A": {"In–O": 2.168, "Sc–O": 2.104}, "mean_B_O_B_angles_degrees": {"in the plane": 147.2, "across the plane": 144.9}, "electronic_permittivity_r2scan": 4.52, "share_of_exact_exchange": 0.221, "orbitals_of_the_edges_r2scan": {"valence": {"O 2p": 0.948, "In 4d": 0.014, "La 5p": 0.025, "La 5d": 0.007}, "conduction": {"O 2s": 0.029, "O 2p": 0.041, "In 5p": 0.042, "Sc 3d": 0.339, "La 5d": 0.276, "La 4f": 0.268}}, "gap_eV": {"r²SCAN": 4.751, "HSE06": 5.905, "dielectric-dependent hybrid": 6.361, "that hybrid with spin–orbit coupling": 6.361}, "structure_before_relaxing_A": {"symbols": ["O", "O", "O", "O", "O", "O", "O", "O", "O", "O", "O", "O", "In", "Sc", "Sc", "In", "La", "La", "La", "La"], "cell": [[5.786, 0.0, 0.0], [0.0, 5.786, 0.0], [0.0, 0.0, 8.182]], "positions": [[1.30185, 1.59115, -0.204566], [4.19485, 1.30185, 0.204566], [1.59115, 4.48415, -0.204566], [4.48415, 4.19485, 0.204566], [0.289277, 0.0, 2.0455], [2.603723, 2.893, 2.0455], [1.30185, 1.59115, 4.295566], [4.19485, 1.30185, 3.886434], [1.59115, 4.48415, 4.295566], [4.48415, 4.19485, 3.886434], [-0.289277, 0.0, 6.1365], [3.182277, 2.893, 6.1365], [0.0, 0.0, 0.0], [2.893, 2.893, 0.0], [0.0, 0.0, 4.091], [2.893, 2.893, 4.091], [2.893, 0.0, 2.0455], [0.0, 2.893, 2.0455], [2.893, 0.0, 6.1365], [0.0, 2.893, 6.1365]]}, "structure_after_relaxing_A": {"symbols": ["O", "O", "O", "O", "O", "O", "O", "O", "O", "O", "O", "O", "In", "Sc", "Sc", "In", "La", "La", "La", "La"], "cell": [[5.786, 0.0, 0.0], [0.0, 5.786, 0.0], [-0.00508, 0.0, 8.175417]], "positions": [[1.192541, 1.745081, 7.727434], [4.040841, 1.192529, 0.468672], [1.740079, 4.593471, 7.706745], [4.58838, 4.040919, 0.447983], [0.609466, 0.213451, 2.078834], [2.280994, 3.106451, 2.008875], [1.145301, 1.700471, 4.55638], [4.08808, 1.147919, 3.639725], [1.69284, 4.638081, 4.535691], [4.635619, 4.085529, 3.619037], [5.171454, -0.213451, 6.096583], [3.499926, 2.679549, 6.166542], [-0.0, -0.0, 0.0], [2.893, 2.893, 0.0], [-0.00254, -0.0, 4.087708], [2.89046, 2.893, 4.087708], [2.955692, -0.253078, 2.049441], [-0.065232, 2.639922, 2.038267], [2.825228, 0.253078, 6.125976], [0.060152, 3.146078, 6.137149]]}}], "superlattice": {"thicknesses_A": {"La₀.₅Y₀.₅InO₃": 22.4, "LaSc₀.₅In₀.₅O₃": 26.6}, "atoms_held": [1, 3, 6, 8, 11, 14, 17, 20, 23, 26, 29, 31, 34, 36, 39, 42, 45, 48, 51, 53, 56, 59, 63, 66, 70, 73, 76, 79, 82, 85, 89, 92, 95, 98, 102, 105, 108, 111, 115, 118], "structure_before_relaxing_A": {"symbols": ["O", "O", "O", "O", "O", "O", "O", "O", "O", "O", "O", "O", "O", "O", "O", "O", "O", "O", "O", "O", "O", "O", "O", "O", "O", "O", "O", "O", "O", "O", "O", "O", "O", "In", "In", "In", "In", "In", "In", "In", "In", "In", "In", "In", "La", "La", "La", "Y", "Y", "Y", "La", "La", "Y", "Y", "Y", "O", "O", "O", "O", "O", "O", "O", "O", "O", "O", "O", "O", "O", "O", "O", "O", "O", "O", "O", "O", "O", "O", "O", "O", "O", "O", "O", "O", "O", "O", "O", "O", "O", "O", "O", "O", "O", "O", "O", "In", "In", "In", "Sc", "Sc", "Sc", "Sc", "Sc", "Sc", "Sc", "In", "In", "In", "La", "La", "La", "La", "La", "La", "La", "La", "La", "La", "La", "La", "La"], "cell": [[5.786, 0.0, 0.0], [0.0, 5.786, 0.0], [-0.01651, 0.0, 48.931659]], "positions": [[1.082917, 1.79907, 48.364738], [1.099427, 1.79907, 7.564553], [1.099427, 1.79907, 15.696027], [4.030707, 1.147452, 8.638859], [4.030707, 1.147452, 16.770333], [1.738783, 4.638548, 48.424274], [1.755293, 4.638548, 7.624089], [1.755293, 4.638548, 15.755563], [4.686573, 3.98693, 8.698394], [4.686573, 3.98693, 16.829868], [0.651839, 0.40031, 2.032868], [0.651839, 0.40031, 10.164342], [0.651839, 0.40031, 18.295816], [2.073112, 3.153443, 2.032868], [2.073112, 3.153443, 10.164342], [2.073112, 3.153443, 18.295816], [1.099427, 1.79907, 4.632657], [1.099427, 1.79907, 12.764131], [1.099427, 1.79907, 20.895605], [4.030707, 1.147452, 3.558352], [4.030707, 1.147452, 11.689826], [4.030707, 1.147452, 19.8213], [1.755293, 4.638548, 4.573122], [1.755293, 4.638548, 12.704596], [1.755293, 4.638548, 20.83607], [4.686573, 3.98693, 3.498817], [4.686573, 3.98693, 11.630291], [4.686573, 3.98693, 19.761765], [5.134161, 5.38569, 6.098605], [5.134161, 5.38569, 14.230079], [3.712888, 2.632557, 6.098605], [3.712888, 2.632557, 14.230079], [3.712888, 2.632557, 22.361553], [-0.0, -0.0, 0.0], [-0.0, -0.0, 8.131474], [-0.0, -0.0, 16.262948], [2.893, 2.893, 8.131474], [2.893, 2.893, 16.262948], [-0.0, -0.0, 4.065737], [-0.0, -0.0, 12.197211], [-0.0, -0.0, 20.328685], [2.893, 2.893, 4.065737], [2.893, 2.893, 12.197211], [2.893, 2.893, 20.328685], [2.951515, 5.482461, 2.032868], [2.951515, 5.482461, 10.164342], [2.951515, 5.482461, 18.295816], [5.678368, 2.58126, 2.032868], [5.678368, 2.58126, 10.164342], [5.678368, 2.58126, 18.295816], [2.834485, 0.303539, 6.098605], [2.834485, 0.303539, 14.230079], [0.107632, 3.20474, 6.098605], [0.107632, 3.20474, 14.230079], [0.107632, 3.20474, 22.361553], [1.196351, 1.745081, 23.957425], [1.191271, 1.745081, 32.132842], [1.186191, 1.745081, 40.308259], [4.039571, 1.192529, 24.87408], [4.034491, 1.192529, 33.049497], [4.029411, 1.192529, 41.224914], [4.040841, 1.192529, 0.468672], [1.743889, 4.593471, 23.936736], [1.738809, 4.593471, 32.112153], [1.733729, 4.593471, 40.28757], [4.58711, 4.040919, 24.853391], [4.58203, 4.040919, 33.028808], [4.57695, 4.040919, 41.204225], [4.58838, 4.040919, 0.447983], [0.608196, 0.213451, 26.484242], [0.603116, 0.213451, 34.659659], [0.598036, 0.213451, 42.835076], [2.279724, 3.106451, 26.414283], [2.274644, 3.106451, 34.5897], [2.269564, 3.106451, 42.765117], [1.144031, 1.700471, 28.961788], [1.138951, 1.700471, 37.137205], [1.133871, 1.700471, 45.312622], [4.08681, 1.147919, 28.045133], [4.08173, 1.147919, 36.22055], [4.07665, 1.147919, 44.395967], [1.69157, 4.638081, 28.941099], [1.68649, 4.638081, 37.116516], [1.68141, 4.638081, 45.291933], [4.634349, 4.085529, 28.024445], [4.629269, 4.085529, 36.199862], [4.624189, 4.085529, 44.375279], [5.175264, 5.572549, 22.326574], [5.170184, 5.572549, 30.501991], [5.165104, 5.572549, 38.677408], [5.160024, 5.572549, 46.852825], [3.498656, 2.679549, 30.57195], [3.493576, 2.679549, 38.747367], [3.488496, 2.679549, 46.922784], [-0.00127, -0.0, 24.405408], [-0.00635, -0.0, 32.580825], [-0.01143, -0.0, 40.756242], [2.89173, 2.893, 24.405408], [2.88665, 2.893, 32.580825], [2.88157, 2.893, 40.756242], [2.893, 2.893, 0.0], [-0.00381, -0.0, 28.493116], [-0.00889, -0.0, 36.668533], [-0.01397, -0.0, 44.84395], [2.88919, 2.893, 28.493116], [2.88411, 2.893, 36.668533], [2.87903, 2.893, 44.84395], [2.954422, 5.532922, 26.454849], [2.949342, 5.532922, 34.630266], [2.944262, 5.532922, 42.805683], [5.719498, 2.639922, 26.443675], [5.714418, 2.639922, 34.619092], [5.709338, 2.639922, 42.794509], [2.829038, 0.253078, 22.355967], [2.823958, 0.253078, 30.531384], [2.818878, 0.253078, 38.706801], [2.813798, 0.253078, 46.882218], [0.058882, 3.146078, 30.542557], [0.053802, 3.146078, 38.717974], [0.048722, 3.146078, 46.893391]]}, "structure_after_relaxing_A": {"symbols": ["O", "O", "O", "O", "O", "O", "O", "O", "O", "O", "O", "O", "O", "O", "O", "O", "O", "O", "O", "O", "O", "O", "O", "O", "O", "O", "O", "O", "O", "O", "O", "O", "O", "In", "In", "In", "In", "In", "In", "In", "In", "In", "In", "In", "La", "La", "La", "Y", "Y", "Y", "La", "La", "Y", "Y", "Y", "O", "O", "O", "O", "O", "O", "O", "O", "O", "O", "O", "O", "O", "O", "O", "O", "O", "O", "O", "O", "O", "O", "O", "O", "O", "O", "O", "O", "O", "O", "O", "O", "O", "O", "O", "O", "O", "O", "O", "In", "In", "In", "Sc", "Sc", "Sc", "Sc", "Sc", "Sc", "Sc", "In", "In", "In", "La", "La", "La", "La", "La", "La", "La", "La", "La", "La", "La", "La", "La"], "cell": [[5.786, 0.0, 0.0], [0.0, 5.786, 0.0], [-0.01651, 0.0, 48.931659]], "positions": [[1.208634, 1.729161, 48.454151], [1.099427, 1.79907, 7.564553], [1.097493, 1.799351, 15.698527], [4.030707, 1.147452, 8.638859], [4.032379, 1.149565, 16.779001], [1.783701, 4.622193, 48.481468], [1.755293, 4.638548, 7.624089], [1.751262, 4.635717, 15.756844], [4.686573, 3.98693, 8.698394], [4.680254, 3.991962, 16.838854], [0.6486, 0.389745, 2.051965], [0.651839, 0.40031, 10.164342], [0.657168, 0.403347, 18.303549], [2.098018, 3.143011, 1.998307], [2.073112, 3.153443, 10.164342], [2.071562, 3.150299, 18.311249], [1.090337, 1.805948, 4.625247], [1.099427, 1.79907, 12.764131], [1.1153, 1.786822, 20.949579], [4.018706, 1.146622, 3.556398], [4.030707, 1.147452, 11.689826], [4.043089, 1.153532, 19.82554], [1.742717, 4.634356, 4.575635], [1.755293, 4.638548, 12.704596], [1.766169, 4.640298, 20.845931], [4.67011, 3.998735, 3.455433], [4.686573, 3.98693, 11.630291], [4.693412, 3.980965, 19.776966], [5.128309, 5.38354, 6.09718], [5.134161, 5.38569, 14.230079], [3.710843, 2.636205, 6.090394], [3.712888, 2.632557, 14.230079], [3.685388, 2.643809, 22.405776], [0.015993, -0.015259, 0.022234], [0.0, 0.0, 8.131474], [0.000119, 0.00057, 16.267313], [2.893, 2.893, 8.131474], [2.889016, 2.891813, 16.270829], [-0.009969, -0.000138, 4.068412], [0.0, 0.0, 12.197211], [0.008867, 0.000552, 20.33347], [2.886765, 2.901719, 4.049478], [2.893, 2.893, 12.197211], [2.896752, 2.884447, 20.353148], [2.951963, 5.507572, 2.000882], [2.951515, 5.482461, 10.164342], [2.956937, 5.478739, 18.312966], [5.678773, 2.579965, 2.016549], [5.678368, 2.58126, 10.164342], [5.671262, 2.582631, 18.297978], [2.828975, 0.307477, 6.088958], [2.834485, 0.303539, 14.230079], [0.109942, 3.203843, 6.101959], [0.107632, 3.20474, 14.230079], [0.104627, 3.20634, 22.38701], [1.11876, 1.813677, 23.901321], [1.191271, 1.745081, 32.132842], [1.184914, 1.744655, 40.310762], [3.982995, 1.165124, 24.855529], [4.034491, 1.192529, 33.049497], [4.02703, 1.192925, 41.23132], [4.085525, 1.222823, 0.510218], [1.697432, 4.564213, 23.894003], [1.738809, 4.593471, 32.112153], [1.732945, 4.59508, 40.291015], [4.55647, 4.058526, 24.883522], [4.58203, 4.040919, 33.028808], [4.575746, 4.040719, 41.209068], [4.663545, 3.973634, 0.504087], [0.604255, 0.22217, 26.45796], [0.603116, 0.213451, 34.659659], [0.588694, 0.213994, 42.844096], [2.279745, 3.099093, 26.398111], [2.274644, 3.106451, 34.5897], [2.266136, 3.107026, 42.770124], [1.153048, 1.696784, 28.958535], [1.138951, 1.700471, 37.137205], [1.12062, 1.706056, 45.313349], [4.093603, 1.146386, 28.044056], [4.08173, 1.147919, 36.22055], [4.062248, 1.144425, 44.417519], [1.702811, 4.641285, 28.923147], [1.68649, 4.638081, 37.116516], [1.672929, 4.640932, 45.293257], [4.644524, 4.081172, 28.024128], [4.629269, 4.085529, 36.199862], [4.613305, 4.08916, 44.381467], [5.13561, 5.396792, 22.351217], [5.17706, 5.57245, 30.495722], [5.165104, 5.572549, 38.677408], [5.161948, 5.564314, 46.879804], [3.500083, 2.679295, 30.568963], [3.493576, 2.679549, 38.747367], [3.48569, 2.688258, 46.939496], [-0.019046, 0.015728, 24.382531], [-0.00635, 0.0, 32.580825], [-0.014007, 0.000477, 40.760284], [2.901104, 2.90411, 24.376322], [2.88665, 2.893, 32.580825], [2.88014, 2.893477, 40.759846], [2.88132, 2.882511, 0.028638], [0.00108, 0.003268, 28.483275], [-0.00889, 0.0, 36.668533], [-0.021362, -0.003035, 44.855466], [2.894727, 2.888013, 28.483743], [2.88411, 2.893, 36.668533], [2.871061, 2.898369, 44.854819], [2.957896, 5.521162, 26.469814], [2.949342, 5.532922, 34.630266], [2.938079, 5.534141, 42.810605], [5.7263, 2.650389, 26.417056], [5.714418, 2.639922, 34.619092], [5.706333, 2.641224, 42.805385], [2.831776, 0.278867, 22.403074], [2.827021, 0.251974, 30.52962], [2.818878, 0.253078, 38.706801], [2.809033, 0.265251, 46.867484], [0.059951, 3.144754, 30.534724], [0.053802, 3.146078, 38.717974], [0.039575, 3.135679, 46.920187]]}}, "run_times": ["r²SCAN relaxation of a strained layer in the DFT code, 4 runs (20 atoms): 50 to 89 s each on 16 vCPUs (AMD EPYC, Intel Xeon).", "r²SCAN bands and permittivity of a strained layer in the DFT code, 2 runs (20 atoms): 82 to 366 s each on 16 vCPUs (AMD EPYC, Intel Xeon).", "r²SCAN, HSE06, dielectric-dependent hybrid and spin–orbit levels of a strained layer in the DFT code, 2 runs (20 atoms): 217 s each on 16 vCPUs (AMD EPYC, Intel Xeon).", "r²SCAN relaxation of the superlattice (120 atoms): 326 s on 16 vCPUs (Intel Xeon)."]}